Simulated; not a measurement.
{"formula": "CuOF2", "space_group": "C2/m", "property": "refractive index and optical absorption", "method": {"name": "r²SCAN+rVV10 by independent particles, moved to HSE06's gap, without excitons, local fields, phonons or spin–orbit coupling", "program": "dft", "known_error": "We have no test on magnets, and in our tests on 54 other crystals with direct gaps over 1.2 eV, it missed the refractive index measured below the gap by 3% on average."}, "notes": ["Local fields, which are strong in an O–O pair, would lower the index most along its bond, and can halve the birefringence.", "The onsets share the error of HSE06's gap. In our tests on nine magnetic oxides of copper, HSE06's gap was always wider than the measured one, by 1.4 eV on average.", "The remaining notes are on the crystal's structure and ground state.", "Without a U, the gap in r²SCAN+rVV10 of a compound with moments on an open d shell can be several times too narrow.", "r²SCAN+rVV10 can choose the wrong magnetic order, or give one to a crystal that really has none."], "caution": "Some of these results are doubtful; see the notes after them.", "values": {"refractive_index_at_long_wavelengths": 1.54, "electronic_permittivity": 2.37, "refractive_index_at_589_nm": 1.56, "refractive_index_at_589_nm_by_polarisation": {"at 45° from a": 1.44, "at 27° from b": 1.61, "at 38° from c": 1.62}, "birefringence_at_long_wavelengths": 0.167, "birefringence_at_589_nm": 0.176, "abbe_number": 39, "onset_of_direct_absorption_at_1_per_μm_eV": 3.82, "onset_above_band_gap_eV": 0.02, "onset_of_direct_absorption_at_10_per_μm_eV": 5.69, "direct_absorption_at_589_nm_per_μm": 0, "efficiency_of_an_ideal_solar_cell_0.5_μm_thick_by_direct_absorption_percent": 0.2}, "structure": {"cell": {"a": 6.237, "b": 2.897, "c": 11.504, "beta": 106.7}, "sites": [["Cu", "4i", 0.1973, 0, 0.3273], ["O", "4i", 0.0384, 0, 0.9576], ["F", "4i", 0.2127, 0, 0.7562], ["F", "4i", 0.3982, 0, 0.591]], "relaxed_in": "r²SCAN+rVV10", "starting_structure": "a calculated one from the Alexandria database"}, "ground_state": {"method": "r²SCAN+rVV10", "program": "dft", "energy_above_hull_meV_per_atom": 63, "magnetic_order": "antiferromagnetic"}, "notes_on_the_results": {"notes": ["Every transition is moved up by 2.51 eV, which makes the least direct gap 3.80 eV, as in HSE06. That is also its band gap.", "The transition across r²SCAN+rVV10's least direct gap is weak: its Kane energy 2|p|²/m is 0.01 eV, as a mean over polarisations. That is summed over the 2 transitions within about 0.03 eV of the lowest. No transition at that point up to 3.0 eV higher has a mean Kane energy of 1 eV.", "Some polarisation reaches 1 per μm at 3.80 eV, and at 4.05 eV all of them do, a spread of 0.25 eV. The first polarisation lies at 19° from c and the last at 7° from a, 87° apart.", "Up to 11 eV, the mean ε₂, smoothed by 0.1 eV, has 5 peaks, of which the lowest in energy and the most prominent are 0.26 at 4.5 eV, 1.1 at 5.8 eV, 1.9 at 7.3 eV and 2.9 at 10.2 eV.", "The shift exceeds the gap that it corrects, so the strength of the absorption near the edge is uncertain. Where that absorption is strong, the index is uncertain too, even at long wavelengths. In a magnet one shift for all transitions is crude, and those within an ion's own shell, which colour many such crystals, are missing. Its magnetic order, with its orbitals, has less symmetry than the given structure, and so adds to any difference between polarisations. Domains, or warmth, would average that part out. Local fields would lower the index and the absorption most for light polarised perpendicular to its layers. In our tests on four layered semiconductors, that index less the one within the layers was 0.2 to 0.6 too high, so a large birefringence may be half the real one, and a small one many times too small or of the wrong sign.", "The remaining notes are on the crystal's structure and ground state.", "The crystal's relaxation moved far from the starting structure.", "In its magnetic order, a distortion strains the crystal by up to 0.3% and shifts atoms by up to 0.02 Å, which is averaged out in the structure that is given."]}, "run_times": {"this_property": ["HSE06 single point with band energies (16 atoms, 36 k-points, bands at 8 k-points, spin-polarised): 47 s on 16 vCPUs (AMD EPYC).", "r²SCAN+rVV10 single point with independent-particle optics (16 atoms, 216 k-points, 108-point k-mesh for the optics, 123 bands, k·p interpolation between the k-points, spin-polarised): 56 s on 16 vCPUs (AMD EPYC).", "r²SCAN+rVV10 single point with independent-particle optics (16 atoms, 216 k-points, 1 k-point for the optics, 21 empty bands, spin-polarised): 58 s on 16 vCPUs (AMD EPYC).", "Together these used 43 vCPU-minutes."]}}